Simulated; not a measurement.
{"formula": "Hf3AlCN", "space_group": "P-3m1", "property": "orbital make-up of the electronic states", "method": {"name": "r²SCAN, with Löwdin's projections of the states", "program": "our DFT code", "known_error": "In our tests on 61 crystals, our DFT code and VASP agreed within 0.05 eV on a centre and 1 point on a share nine times in ten, but another choice of orbitals often changes a share by 10 to 60% of itself, and typically moves a centre by 0.1 eV, or by 0.3 for an early metal's d and 0.7 for a metal's p."}, "notes": ["Our DFT code projects the states on free atoms' orbitals, made orthogonal by Löwdin's method, and our own script averages over energy, so counts and shares are approximate.", "A shell's centre is the mean energy of the middle 80% of its filled states, over all its element's atoms, and its marks are the means around their 10% and 90% points. Its count includes its share of the bonds, so a formally empty shell has one too.", "What a shell has below the lowest energy that is counted, as in the 2s bands of N, O and F, is left out, so its count can be short.", "Energies are from the Fermi level, and states are counted down to −12 eV. A shell may have gaps between its marks, so its centre is a mean and needn't be a level. Weight in a distant band can pull a mark far out, and the centre too.", "Densities of states are of both spins, and are converged to about 5%, except beside narrow peaks and in dips. Those at the Fermi level are averaged over about 0.1 eV, so beside a steep edge they take in its tail.", "The rest of the states lies in shells that aren't named, such as most elements' outer s, or in no orbital, as between the atoms. Most metals' empty p shells aren't projected on, so their neighbours' counts and shares take in part of that weight.", "These states are calculated without spin–orbit coupling, which would split Hf 5d."], "values": {"filled_shells": {"Hf 5d": {"electrons_per_atom": 2.8, "centre_eV": -3.21, "lower_mark_eV": -7.6, "upper_mark_eV": -0.5}, "Al 3p": {"electrons_per_atom": 2.2, "centre_eV": -2.5, "lower_mark_eV": -6.1, "upper_mark_eV": -0.9}, "C 2p": {"electrons_per_atom": 3.3, "centre_eV": -3.33, "lower_mark_eV": -5.2, "upper_mark_eV": -1.9}, "N 2p": {"electrons_per_atom": 4.1, "centre_eV": -5.64, "lower_mark_eV": -7.2, "upper_mark_eV": -4.0}}, "states_at_the_fermi_level_per_eV_per_atom": 0.33, "mean_states_per_eV_per_atom_in_ranges_from_the_fermi_level": {"−1.5 to 0 eV": 0.39, "−0.3 to 0 eV": 0.4, "0 to 0.3 eV": 0.32, "0 to 1.5 eV": 0.29}, "shares_at_the_fermi_level_percent": {"Hf 5d": 80, "Al 3p": 7, "N 2p": 5, "C 2p": 2, "the rest": 6}, "states_at_the_fermi_level_per_eV_per_atom_of_its_element": {"Hf 5d": 0.53, "Al 3p": 0.14, "C 2p": 0.047, "N 2p": 0.09}}, "structure": {"cell": {"a": 3.238, "c": 19.482}, "sites": [["Hf", "1a", 0, 0, 0], ["Hf", "1b", 0, 0, 0.5], ["Hf", "2d", "1/3", "2/3", 0.1319], ["Hf", "2d", "1/3", "2/3", 0.3675], ["Al", "2c", 0, 0, 0.2474], ["C", "2d", "1/3", "2/3", 0.5713], ["N", "2d", "1/3", "2/3", 0.9347]], "relaxed_in": "r²SCAN", "starting_structure": "a calculated one from the Open Quantum Materials Database"}, "ground_state": {"method": "r²SCAN", "program": "our DFT code", "energy_above_hull_meV_per_atom": 65, "magnetic_order": "none"}, "notes_on_the_results": {"notes": ["Within 1.5 eV of the Fermi level the density of states, per eV and atom and averaged over about 0.1 eV, is highest (0.62) at −1.35 eV. It stays above half of that from −2.38 to −0.88 eV, which reaches beyond those 1.5 eV. Within 1.5 eV of the Fermi level it is lowest (0.18) at +0.65 eV."]}, "run_times": {"this_property": ["Our DFT code, r²SCAN single point with density of states (12 atoms, 507 k-points, 2,116-point k-mesh for the density of states): 28 s on 16 vCPUs (AMD EPYC)."]}}